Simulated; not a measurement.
{"formula": "Bi3Ir3O11", "space_group": "Pn-3", "property": "relaxed structure and formation energy", "method": {"name": "r²SCAN", "program": "dft", "known_error": "On oxides and halides in our tests, it missed measured formation enthalpies by 0.07 eV per atom and volumes by 1% on average. Its competing phases and elements may have used any of our builds. Put on one zero, their energies agreed within 0.13 meV per atom in nine of ten, but about one magnetic run in fifty ended in another state."}, "notes": ["A learned potential took the relaxation's first steps, and DFT finished it. No distortion of lower symmetry was looked for, except any that an order of spins or orbitals brings, so the crystal may be unstable against one.", "The values with spin–orbit coupling rest on a further run, with no atom moved and the spins started along c. All the others leave it out. In our tests on four compounds of Pb, formation energies lay 0.12 eV per atom below measured enthalpies on average without the coupling, and 0.03 below with it.", "The hull is built from a list of measured and predicted phases of these elements, in the same method. Most of those were relaxed by a learned potential and then loosely by DFT, which in a few left the potential's cell as it was.", "In our tests the cohesive energies of 22 transition metals missed by 0.4 eV per atom on average, and a compound carries its elements' errors in proportion.", "Without spin–orbit coupling, which lowers free atoms of Tl, Pb, Bi and Po, the cohesive energy is too high.", "The states at the Fermi level are averaged over about 0.1 eV.", "A label such as Bi1 counts that element's sites, in the structure's order.", "The formation energy is relative to rhombohedral Bi, fcc Ir and O₂ molecules.", "Our list of phases has no other structure of this formula, so none was compared.", "The relaxed crystal is itself among the listed phases, one from the Materials Project.", "Without a U, r²SCAN can turn an insulating oxide or halide with moments into a metal.", "r²SCAN can give a metal moments that are too large, or that the real one lacks, and can choose the wrong order."], "structure": {"origin_choice": 2, "cell": {"a": 9.401}, "sites": [["Bi", "4b", 0, 0, 0], ["Bi", "8e", 0.3825, 0.3825, 0.3825], ["Ir", "12g", 0.0918, 0.75, 0.25], ["O", "8e", 0.1477, 0.1477, 0.1477], ["O", "12f", 0.6099, 0.25, 0.25], ["O", "24h", 0.0406, 0.084, 0.7561]], "relaxed_in": "r²SCAN", "before_relaxation": {"source": "a calculated one from the Materials Project", "space_group": "Pn-3", "origin_choice": 2, "cell": {"a": 9.492}, "sites": [["Bi", "4b", 0, 0, 0], ["Bi", "8e", 0.3825, 0.3825, 0.3825], ["Ir", "12g", 0.0914, 0.75, 0.25], ["O", "8e", 0.1471, 0.1471, 0.1471], ["O", "12f", 0.61, 0.25, 0.25], ["O", "24h", 0.0399, 0.0832, 0.756]]}}, "values": {"formation_energy_eV_per_atom": -1.102, "energy_above_hull_meV_per_atom": 0, "cohesive_energy_eV_per_atom": 4.6, "band_gap_eV": 0.0, "states_at_fermi_level_per_eV_per_atom": 0.2, "unenhanced_sommerfeld_coefficient_mJ_per_K2_per_mol_of_atoms": 0.47, "density_g_per_cm3": 11.03, "volume_Å3_per_atom": 12.22, "magnetic_order": "antiferromagnetic", "kind_of_order_is_decided_in_this_method": true, "net_moment_μB_per_formula_unit": 0.0, "formation_energy_with_spin_orbit_eV_per_atom": -1.042, "band_gap_with_spin_orbit_eV": 0.0, "states_at_fermi_level_with_spin_orbit_per_eV_per_atom": 0.3, "dimensions_of_bonding": 3, "is_polar": false, "nearest_neighbours_Å": {"Ir–O": 1.97, "Bi–O": 2.24}, "neighbours": {"Bi1": "8 O (2 at 2.40 and 6 at 2.45 Å) [BiO₈ cube]", "Bi2": "9 O (3 at 2.24, 3 at 2.74 and 3 at 2.77 Å) [distorted BiO₃ trigonal pyramid]", "Ir": "6 O (2 at 1.97, 2 at 1.99 and 2 at 2.00 Å) [IrO₆ octahedron, angles 83 to 103°]", "O1": "4 Bi (3 at 2.24 and 1 at 2.40 Å)", "O2": "2 Ir at 1.99 Å (97° apart) and 2 Bi at 2.77 Å", "O3": "2 Ir at 1.97 and 2.00 Å (126° apart) and 2 Bi at 2.45 and 2.74 Å"}, "shortest_distances_of_other_pairs_Å": {"Ir–Ir": 2.97, "Bi–Ir": 3.43, "Bi–Bi": 3.52}, "lowest_mixture_of_other_formulas": [{"formula": "Bi3IrO7", "space_group": "P-1", "share_of_atoms": 0.647, "formation_energy_eV_per_atom": -1.172, "structure_is_by_analogy": true}, {"formula": "IrO2", "space_group": "P4_2/mnm", "share_of_atoms": 0.353, "formation_energy_eV_per_atom": -0.949, "structure_is_from": "the Materials Project"}], "energy_above_that_mixture_meV_per_atom": -9}, "notes_on_the_results": {"notes": ["Through its 8 O, Bi1 shares edges with 6 Bi and 6 Ir. Through its 9 O, Bi2 shares faces with 3 Bi, edges with 3 Bi and 3 Ir, and corners with 6 Ir. Through its 6 O, Ir shares edges with 4 Bi and 1 Ir, and corners with 4 Bi and 4 Ir (Ir–O–Ir 126°).", "Spin–orbit coupling takes its largest spin moment from 0.27 to 0.17 μB."]}, "run_times": {"relaxation_and_ground_state": ["The learned potential PET-MAD, first guess at the structure, which DFT may not use (68 atoms): 10 s on 4 vCPUs (Intel Xeon).", "r²SCAN single point, 10 runs (68 atoms, spin-polarised): from 19 s to 4.8 min (both of those: 3×3×3 k-mesh, light settings) on 16 vCPUs, summing to 13 min.", "r²SCAN single point, 9 runs (68 atoms, 3×3×3 k-mesh, light settings): from 18 s to 4.9 min (spin-polarised) on 4 vCPUs, summing to 28 min.", "r²SCAN single point, 5 runs (spin-polarised, light settings): from 4 s (68 atoms, 3×3×3 k-mesh) to 6 s (136 atoms, 16 k-points) on one H100 GPU, summing to 24 s.", "r²SCAN relaxation (68 atoms, 54 k-points, spin-polarised, 6 steps): 5 s on one H100 GPU.", "r²SCAN relaxation (68 atoms, 54 k-points, spin-polarised, 5 steps): 3.8 min on 16 vCPUs (Intel Xeon).", "r²SCAN single point with band energies (68 atoms, 108 k-points, bands at 32 k-points, spin-polarised): 2.7 min on 16 vCPUs (AMD EPYC).", "r²SCAN single point with density of states (68 atoms, 3×3×3 k-mesh, 6×6×6 k-mesh for the density of states, spin-polarised): 5 s on one H100 GPU.", "r²SCAN+SOC single point with density of states (68 atoms, 3×3×3 k-mesh, 6×6×6 k-mesh for the density of states): 2.7 min on one H100 GPU.", "Together these used 7.0 vCPU-hours and 3.2 min of an H100."]}}